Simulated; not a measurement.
{"formula": "In", "space_group": "I4/mmm", "property": "dilute substitutional solute", "of": {"solute": "Pt"}, "method": {"name": "r²SCAN supercell, relaxed in a fixed cell and corrected for its strain", "program": "dft", "known_error": "In pure non-magnetic metals, plain r²SCAN missed 22 measured heats of solution by 0.13 eV on average and up to 0.5, 32 changes of volume by 0.6 Å³ and up to 3.8, with transition metals' the worst, and 18 bindings with a vacancy by 0.07 eV and up to 0.2, and all three heats at saturation were 0.3 to 0.7 eV too high."}, "notes": ["One atom of Pt took the place of one of In in a supercell of 48 atoms that repeats every 9.3 Å, and the atoms were relaxed in the fixed cell.", "No site between the atoms was calculated. Each relaxation kept its starting symmetry, so a lower form with less would have been missed. Zero-point motion and the entropy of vibrations are left out."], "structure": {"cell": {"a": 3.286, "c": 4.872}, "sites": [["In", "2a", 0, 0, 0]], "relaxed_in": "r²SCAN", "starting_structure": "a measured one from the Crystallography Open Database"}, "values": {"replaces": "In", "heat_of_solution_from_its_element_eV": -0.34, "heat_of_solution_at_saturation_eV": 1.52, "change_of_volume_Å3_per_solute_atom": -20.1, "strongest_binding_with_a_neighbouring_vacancy_eV": null}, "ground_state": {"method": "r²SCAN", "program": "dft", "energy_above_hull_meV_per_atom": 0, "magnetic_order": "none"}, "notes_on_the_results": {"notes": ["With a vacancy of In at 3.37 Å, a check fails. Of the 24 atoms over 5.7 Å away, it moves 16 by more than the 0.5 Å that is allowed. The largest such move is In's 1.53 Å, so the supercell may be too small for it, or the crystal unstable. With the atom put back, the supercell doesn't return to the crystal's state, but stays 0.49 eV above it. So any figure below for the binding energy is only as calculated, and doesn't count as a value.", "Its heat of solution is −0.34 eV, counted from fcc Pt (space group Fm-3m), so dissolving it gives off heat. At saturation the heat is 1.52 eV, with a chemical potential, counted from the element at 0 K, of −1.86 eV for Pt, in equilibrium with solid PtIn₄ from our own calculations. That heat depends on how stable solid PtIn₄ really is, for which only a predicted structure was used. The higher that is, the less dissolves.", "Relaxing moves the nearest atoms: 12 In by 0.08 to 0.37 Å inwards. By the cell's stress and the host's bulk modulus, each atom of Pt would shrink the crystal by 20.1 Å³, or 76% of a mean atom's volume. For the fixed cell's strain, 0.03 eV has been taken off its energy there. For so large a misfit, larger cells changed the heats by up to 0.2 eV in our tests. The Pt has next to no moment.", "Its binding energy with a vacancy of In at 3.37 Å is 0.87 eV, so they attract. There the Pt moves 0.87 Å away from the empty site. With other neighbours it is 0.26 eV for In at 3.29 Å. Each is counted from the solute and the vacancy in cells of their own, with every cell corrected for its strain."]}, "run_times": {"this_property": ["Choice of a supercell: 3 s on 16 vCPUs (Intel Xeon).", "r²SCAN single point, 3 runs (1 atom, 6,144 k-points): 31 to 36 s each on 4 vCPUs (AMD EPYC), summing to 1.7 min.", "r²SCAN single point, 8 runs: from 44 s (48 atoms, 18 k-points, spin-polarised) to 2.8 min (47 atoms, 128 k-points) on 16 vCPUs (AMD EPYC), summing to 11 min.", "r²SCAN relaxation in a fixed cell, 8 runs (18 k-points): from 26 s (48 atoms, 6 steps) to 3.0 min (47 atoms, 21 steps) on 16 vCPUs (AMD EPYC), summing to 12 min.", "Together these used 6.3 vCPU-hours.", "Its runs, timed or not, include those on the perfect crystal, but not any shared ones behind its elements' energies and its competing phases."]}}